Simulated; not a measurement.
{"series": "insertion in a surface bond, as the face changes (reaction: AlCH₃(g) + H* → AlH(CH₃)*; crystal: GaN; cover of the other sites: H)", "what_changes": "the face", "about": "These values are gathered from the members' own records, and the series may have further members that aren't given here. A pair of members is compared in the methods that have both. The methods disagree on it if two put it in opposite orders, each by more than any stated margin, and it's otherwise too close to tell if one is within that margin. Signs are counted likewise. A percentage is null where the mean size is within the margin. Agreement between methods doesn't show that they're right.", "quantities": [{"quantity": "the barrier from the lowest earlier minimum on the surface to the saddle, in eV", "methods_and_checks": ["Plane-wave PAW DFT on slabs in the DFT code, with no zero-point terms. A learned potential proposed the structures, r²SCAN+rVV10 converged them, and any other method is a single point on those. This sort of step hasn't been checked against measurements. Where 17 of our saddles' energies from the gas were set against experiments, mostly for small molecules on silicon and metals, r²SCAN+rVV10 was off by 0.38 eV on average (70% of their mean size), and too low in 16. On the same structures the error was 0.30 eV (55%) in rev-vdW-DF2, 0.28 eV (51%) in RPBE. RPBE has no dispersion term, so can put a state that dispersion binds, as it does a large adsorbed molecule, far too high. The methods' agreement is therefore also counted without it."], "members": [{"member": "(000-1), at a surface N atom, with one top atom in four uncovered", "r²SCAN+rVV10": 0.89, "HSE06-D3(BJ)": 1.02, "rev-vdW-DF2": 0.85, "RPBE": 0.79, "ωB97M-V": 1.16}, {"member": "(0001), at a surface Ga atom, with one top atom in four uncovered", "note": "Its own record lists a doubt.", "r²SCAN+rVV10": 1.6, "HSE06-D3(BJ)": 1.63, "rev-vdW-DF2": 1.43, "RPBE": 1.36, "ωB97M-V": 1.8}], "agreement": {"margin": 0.03, "all methods but RPBE": {"on_each_member's_sign": {"agree": 2, "disagree": 0}, "on_each_pair's_order": {"agree": 1, "disagree": 0}}, "all methods": {"on_each_member's_sign": {"agree": 2, "disagree": 0}, "on_each_pair's_order": {"agree": 1, "disagree": 0}}, "HSE06-D3(BJ) against r²SCAN+rVV10": {"on_each_member's_sign": {"agree": 2, "disagree": 0}, "on_each_pair's_order": {"agree": 1, "disagree": 0}, "mean_difference": 0.08, "mean_absolute_difference_as_percent_of_the_mean_size": 6.4, "mean_absolute_difference_in_changes_between_members_as_percent_of_their_mean_size": 14.1}, "rev-vdW-DF2 against r²SCAN+rVV10": {"on_each_member's_sign": {"agree": 2, "disagree": 0}, "on_each_pair's_order": {"agree": 1, "disagree": 0}, "mean_difference": -0.105, "mean_absolute_difference_as_percent_of_the_mean_size": 8.4, "mean_absolute_difference_in_changes_between_members_as_percent_of_their_mean_size": 18.3}, "ωB97M-V against r²SCAN+rVV10": {"on_each_member's_sign": {"agree": 2, "disagree": 0}, "on_each_pair's_order": {"agree": 1, "disagree": 0}, "mean_difference": 0.235, "mean_absolute_difference_as_percent_of_the_mean_size": 18.9, "mean_absolute_difference_in_changes_between_members_as_percent_of_their_mean_size": 9.9}, "RPBE against r²SCAN+rVV10": {"on_each_member's_sign": {"agree": 2, "disagree": 0}, "on_each_pair's_order": {"agree": 1, "disagree": 0}, "mean_difference": -0.17, "mean_absolute_difference_as_percent_of_the_mean_size": 13.7, "mean_absolute_difference_in_changes_between_members_as_percent_of_their_mean_size": 19.7}}}, {"quantity": "the largest rise on the whole way from the reactants to the products, any desorption included, in eV", "methods_and_checks": ["Plane-wave PAW DFT on slabs in the DFT code, with no zero-point terms. A learned potential proposed the structures, r²SCAN+rVV10 converged them, and any other method is a single point on those. This sort of step hasn't been checked against measurements. Where 17 of our saddles' energies from the gas were set against experiments, mostly for small molecules on silicon and metals, r²SCAN+rVV10 was off by 0.38 eV on average (70% of their mean size), and too low in 16. On the same structures the error was 0.30 eV (55%) in rev-vdW-DF2, 0.28 eV (51%) in RPBE. RPBE has no dispersion term, so can put a state that dispersion binds, as it does a large adsorbed molecule, far too high. The methods' agreement is therefore also counted without it."], "members": [{"member": "(000-1), at a surface N atom, with one top atom in four uncovered", "r²SCAN+rVV10": 0.89, "HSE06-D3(BJ)": 1.02, "rev-vdW-DF2": 0.85, "RPBE": 0.79, "ωB97M-V": 1.16}, {"member": "(0001), at a surface Ga atom, with one top atom in four uncovered", "note": "Its own record lists a doubt.", "r²SCAN+rVV10": 1.6, "HSE06-D3(BJ)": 1.63, "rev-vdW-DF2": 1.43, "RPBE": 1.36, "ωB97M-V": 1.8}], "agreement": {"margin": 0.03, "all methods but RPBE": {"on_each_member's_sign": {"agree": 2, "disagree": 0}, "on_each_pair's_order": {"agree": 1, "disagree": 0}}, "all methods": {"on_each_member's_sign": {"agree": 2, "disagree": 0}, "on_each_pair's_order": {"agree": 1, "disagree": 0}}, "HSE06-D3(BJ) against r²SCAN+rVV10": {"on_each_member's_sign": {"agree": 2, "disagree": 0}, "on_each_pair's_order": {"agree": 1, "disagree": 0}, "mean_difference": 0.08, "mean_absolute_difference_as_percent_of_the_mean_size": 6.4, "mean_absolute_difference_in_changes_between_members_as_percent_of_their_mean_size": 14.1}, "rev-vdW-DF2 against r²SCAN+rVV10": {"on_each_member's_sign": {"agree": 2, "disagree": 0}, "on_each_pair's_order": {"agree": 1, "disagree": 0}, "mean_difference": -0.105, "mean_absolute_difference_as_percent_of_the_mean_size": 8.4, "mean_absolute_difference_in_changes_between_members_as_percent_of_their_mean_size": 18.3}, "ωB97M-V against r²SCAN+rVV10": {"on_each_member's_sign": {"agree": 2, "disagree": 0}, "on_each_pair's_order": {"agree": 1, "disagree": 0}, "mean_difference": 0.235, "mean_absolute_difference_as_percent_of_the_mean_size": 18.9, "mean_absolute_difference_in_changes_between_members_as_percent_of_their_mean_size": 9.9}, "RPBE against r²SCAN+rVV10": {"on_each_member's_sign": {"agree": 2, "disagree": 0}, "on_each_pair's_order": {"agree": 1, "disagree": 0}, "mean_difference": -0.17, "mean_absolute_difference_as_percent_of_the_mean_size": 13.7, "mean_absolute_difference_in_changes_between_members_as_percent_of_their_mean_size": 19.7}}}, {"quantity": "the saddle's energy from the gas, in eV", "methods_and_checks": ["Plane-wave PAW DFT on slabs in the DFT code, with no zero-point terms. A learned potential proposed the structures, r²SCAN+rVV10 converged them, and any other method is a single point on those. This sort of step hasn't been checked against measurements. Where 17 of our saddles' energies from the gas were set against experiments, mostly for small molecules on silicon and metals, r²SCAN+rVV10 was off by 0.38 eV on average (70% of their mean size), and too low in 16. On the same structures the error was 0.30 eV (55%) in rev-vdW-DF2, 0.28 eV (51%) in RPBE. RPBE has no dispersion term, so can put a state that dispersion binds, as it does a large adsorbed molecule, far too high. The methods' agreement is therefore also counted without it."], "members": [{"member": "(000-1), at a surface N atom, with one top atom in four uncovered", "r²SCAN+rVV10": -0.89, "HSE06-D3(BJ)": -0.83, "rev-vdW-DF2": -0.71, "RPBE": -0.12, "ωB97M-V": -0.44}, {"member": "(0001), at a surface Ga atom, with one top atom in four uncovered", "note": "Its own record lists a doubt.", "r²SCAN+rVV10": -1.41, "HSE06-D3(BJ)": -1.4, "rev-vdW-DF2": -1.2, "RPBE": -0.83, "ωB97M-V": -0.86}], "agreement": {"margin": 0.03, "all methods but RPBE": {"on_each_member's_sign": {"agree": 2, "disagree": 0}, "on_each_pair's_order": {"agree": 1, "disagree": 0}}, "all methods": {"on_each_member's_sign": {"agree": 2, "disagree": 0}, "on_each_pair's_order": {"agree": 1, "disagree": 0}}, "HSE06-D3(BJ) against r²SCAN+rVV10": {"on_each_member's_sign": {"agree": 2, "disagree": 0}, "on_each_pair's_order": {"agree": 1, "disagree": 0}, "mean_difference": 0.035, "mean_absolute_difference_as_percent_of_the_mean_size": 3.0, "mean_absolute_difference_in_changes_between_members_as_percent_of_their_mean_size": 9.6}, "rev-vdW-DF2 against r²SCAN+rVV10": {"on_each_member's_sign": {"agree": 2, "disagree": 0}, "on_each_pair's_order": {"agree": 1, "disagree": 0}, "mean_difference": 0.195, "mean_absolute_difference_as_percent_of_the_mean_size": 17.0, "mean_absolute_difference_in_changes_between_members_as_percent_of_their_mean_size": 5.8}, "ωB97M-V against r²SCAN+rVV10": {"on_each_member's_sign": {"agree": 2, "disagree": 0}, "on_each_pair's_order": {"agree": 1, "disagree": 0}, "mean_difference": 0.5, "mean_absolute_difference_as_percent_of_the_mean_size": 43.5, "mean_absolute_difference_in_changes_between_members_as_percent_of_their_mean_size": 19.2}, "RPBE against r²SCAN+rVV10": {"on_each_member's_sign": {"agree": 2, "disagree": 0}, "on_each_pair's_order": {"agree": 1, "disagree": 0}, "mean_difference": 0.675, "mean_absolute_difference_as_percent_of_the_mean_size": 58.7, "mean_absolute_difference_in_changes_between_members_as_percent_of_their_mean_size": 36.5}}}, {"quantity": "the adsorption energy, in eV", "methods_and_checks": ["Plane-wave PAW DFT on slabs in the DFT code, with no zero-point terms. A learned potential proposed the structures, r²SCAN+rVV10 converged them, and any other method is a single point on those. This sort of step hasn't been checked against measurements. Where 17 of our saddles' energies from the gas were set against experiments, mostly for small molecules on silicon and metals, r²SCAN+rVV10 was off by 0.38 eV on average (70% of their mean size), and too low in 16. On the same structures the error was 0.30 eV (55%) in rev-vdW-DF2, 0.28 eV (51%) in RPBE. RPBE has no dispersion term, so can put a state that dispersion binds, as it does a large adsorbed molecule, far too high. The methods' agreement is therefore also counted without it."], "members": [{"member": "(000-1), at a surface N atom, with one top atom in four uncovered", "r²SCAN+rVV10": -1.79, "HSE06-D3(BJ)": -1.85, "rev-vdW-DF2": -1.56, "RPBE": -0.92, "ωB97M-V": -1.61}, {"member": "(0001), at a surface Ga atom, with one top atom in four uncovered", "note": "Its own record lists a doubt.", "r²SCAN+rVV10": -3.02, "HSE06-D3(BJ)": -3.03, "rev-vdW-DF2": -2.63, "RPBE": -2.19, "ωB97M-V": -2.66}], "agreement": {"margin": 0.03, "all methods but RPBE": {"on_each_member's_sign": {"agree": 2, "disagree": 0}, "on_each_pair's_order": {"agree": 1, "disagree": 0}}, "all methods": {"on_each_member's_sign": {"agree": 2, "disagree": 0}, "on_each_pair's_order": {"agree": 1, "disagree": 0}}, "HSE06-D3(BJ) against r²SCAN+rVV10": {"on_each_member's_sign": {"agree": 2, "disagree": 0}, "on_each_pair's_order": {"agree": 1, "disagree": 0}, "mean_difference": -0.035, "mean_absolute_difference_as_percent_of_the_mean_size": 1.5, "mean_absolute_difference_in_changes_between_members_as_percent_of_their_mean_size": 4.1}, "rev-vdW-DF2 against r²SCAN+rVV10": {"on_each_member's_sign": {"agree": 2, "disagree": 0}, "on_each_pair's_order": {"agree": 1, "disagree": 0}, "mean_difference": 0.31, "mean_absolute_difference_as_percent_of_the_mean_size": 12.9, "mean_absolute_difference_in_changes_between_members_as_percent_of_their_mean_size": 13.0}, "ωB97M-V against r²SCAN+rVV10": {"on_each_member's_sign": {"agree": 2, "disagree": 0}, "on_each_pair's_order": {"agree": 1, "disagree": 0}, "mean_difference": 0.27, "mean_absolute_difference_as_percent_of_the_mean_size": 11.2, "mean_absolute_difference_in_changes_between_members_as_percent_of_their_mean_size": 14.6}, "RPBE against r²SCAN+rVV10": {"on_each_member's_sign": {"agree": 2, "disagree": 0}, "on_each_pair's_order": {"agree": 1, "disagree": 0}, "mean_difference": 0.85, "mean_absolute_difference_as_percent_of_the_mean_size": 35.3, "mean_absolute_difference_in_changes_between_members_as_percent_of_their_mean_size": 3.3}}}, {"quantity": "the reaction energy, in eV", "methods_and_checks": ["Plane-wave PAW DFT on slabs in the DFT code, with no zero-point terms. A learned potential proposed the structures, r²SCAN+rVV10 converged them, and any other method is a single point on those. This sort of step hasn't been checked against measurements. Where 17 of our saddles' energies from the gas were set against experiments, mostly for small molecules on silicon and metals, r²SCAN+rVV10 was off by 0.38 eV on average (70% of their mean size), and too low in 16. On the same structures the error was 0.30 eV (55%) in rev-vdW-DF2, 0.28 eV (51%) in RPBE. RPBE has no dispersion term, so can put a state that dispersion binds, as it does a large adsorbed molecule, far too high. The methods' agreement is therefore also counted without it."], "members": [{"member": "(000-1), at a surface N atom, with one top atom in four uncovered", "r²SCAN+rVV10": -3.03, "HSE06-D3(BJ)": -2.98, "rev-vdW-DF2": -2.65, "RPBE": -2.1, "ωB97M-V": -2.77}, {"member": "(0001), at a surface Ga atom, with one top atom in four uncovered", "note": "Its own record lists a doubt.", "r²SCAN+rVV10": -2.52, "HSE06-D3(BJ)": -2.54, "rev-vdW-DF2": -2.11, "RPBE": -1.42, "ωB97M-V": -2.23}], "agreement": {"margin": 0.03, "all methods but RPBE": {"on_each_member's_sign": {"agree": 2, "disagree": 0}, "on_each_pair's_order": {"agree": 1, "disagree": 0}}, "all methods": {"on_each_member's_sign": {"agree": 2, "disagree": 0}, "on_each_pair's_order": {"agree": 1, "disagree": 0}}, "HSE06-D3(BJ) against r²SCAN+rVV10": {"on_each_member's_sign": {"agree": 2, "disagree": 0}, "on_each_pair's_order": {"agree": 1, "disagree": 0}, "mean_difference": 0.015, "mean_absolute_difference_as_percent_of_the_mean_size": 1.3, "mean_absolute_difference_in_changes_between_members_as_percent_of_their_mean_size": 13.7}, "rev-vdW-DF2 against r²SCAN+rVV10": {"on_each_member's_sign": {"agree": 2, "disagree": 0}, "on_each_pair's_order": {"agree": 1, "disagree": 0}, "mean_difference": 0.395, "mean_absolute_difference_as_percent_of_the_mean_size": 14.2, "mean_absolute_difference_in_changes_between_members_as_percent_of_their_mean_size": 5.9}, "ωB97M-V against r²SCAN+rVV10": {"on_each_member's_sign": {"agree": 2, "disagree": 0}, "on_each_pair's_order": {"agree": 1, "disagree": 0}, "mean_difference": 0.275, "mean_absolute_difference_as_percent_of_the_mean_size": 9.9, "mean_absolute_difference_in_changes_between_members_as_percent_of_their_mean_size": 5.9}, "RPBE against r²SCAN+rVV10": {"on_each_member's_sign": {"agree": 2, "disagree": 0}, "on_each_pair's_order": {"agree": 1, "disagree": 0}, "mean_difference": 1.01, "mean_absolute_difference_as_percent_of_the_mean_size": 36.6, "mean_absolute_difference_in_changes_between_members_as_percent_of_their_mean_size": 33.3}}}]}